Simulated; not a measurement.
{"formula": "Ag2BeSnTe4", "space_group": "I-42m", "property": "band gap", "method": {"name": "HSE06, without phonons or spin–orbit coupling, but for the values that name the coupling", "program": "dft", "known_error": "In our tests on 80 compounds of Cu or Ag, HSE06 missed the measured gap by 0.35 eV on average, and was usually too narrow."}, "notes": ["The change that spin–orbit coupling makes to the gap is from HSE06 made self-consistent with it.", "Coordinates of k are in the reciprocal axes of the conventional cell.", "The remaining notes are on the crystal's structure and ground state.", "r²SCAN+rVV10 puts Cu's and Ag's filled d levels too high, so such a compound's gap is typically 0.6 to 1.1 eV too narrow, and can close."], "caution": "Some of these results are doubtful; see the notes after them.", "structure": {"cell": {"a": 6.048, "c": 13.03}, "sites": [["Ag", "4d", 0, 0.5, 0.25], ["Be", "2a", 0, 0, 0], ["Sn", "2b", 0, 0, 0.5], ["Te", "8i", 0.2259, 0.2259, 0.1181]], "relaxed_in": "r²SCAN+rVV10", "starting_structure": "a calculated one, made by putting other elements into a structure from the Materials Project or the Crystallography Open Database and relaxing it with the learned potential PET-OMat"}, "values": {"band_gap_eV": 0.29, "gap_type": "indirect, but nearly direct", "valence_top_at": "Γ", "conduction_bottom_at": "zone-boundary point k = (0.5, 0.5, 0)", "least_direct_gap_eV": 0.31, "least_direct_gap_at": "Γ", "band_gap_with_spin_orbit_eV": 0.07, "gap_type_with_spin_orbit": "direct, or nearly so", "least_direct_gap_with_spin_orbit_eV": 0.07}, "ground_state": {"method": "r²SCAN+rVV10", "program": "dft", "energy_above_hull_meV_per_atom": 59, "band_gap_eV": 0.0, "band_gap_with_spin_orbit_eV": 0.0, "magnetic_order": "none"}, "notes_on_the_results": {"notes": ["In so narrow a gap the coupling may have inverted the bands, which this calculation doesn't check."]}, "run_times": {"this_property": ["HSE06 single point with band energies, 3 runs (8 atoms, 75 k-points): from 66 s (bands at 5 k-points) to 91 s (bands at 3 k-points) on 16 vCPUs, summing to 3.9 min.", "HSE06 single point (8 atoms, 75 k-points): 32 s on 16 vCPUs (AMD EPYC).", "HSE06+SOC single point with band energies, 4 runs (8 atoms, 75 k-points): from 3.9 min (bands at 2 k-points) to 5.9 min (bands at 3 k-points) on 32 vCPUs, summing to 21 min.", "Together these used 12 vCPU-hours."]}}